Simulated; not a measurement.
{"formula": "BiICl2", "space_group": "C2/m", "property": "Bader charges", "method": {"name": "r²SCAN+rVV10, with Bader's analysis of the density", "program": "our DFT code", "known_error": "In our tests on over 100 crystals, our DFT code's and VASP's mean charges of an element differed by 0.01 e in the median, and by about 0.3 e at most, in perchlorates, where our DFT code's match a calculation with all the electrons."}, "notes": ["A Bader charge is not an oxidation state: in a salt it's usually smaller, and in an alloy it also counts how the atoms share the space.", "Our own script averages the atoms' charges, and gives any maximum of the density on a bond between two like atoms of a non-metal or metalloid to those atoms.", "The values leave out spin–orbit coupling.", "The remaining notes are on the crystal's structure and ground state.", "Without spin–orbit coupling, the gap in r²SCAN+rVV10 of a compound of Pb, Bi or Po can be far wider than the real one, as it is in PbTe and Bi₂Te₃.", "With spin–orbit coupling a gap in r²SCAN+rVV10 is usually too narrow, so it needn't be nearer the real one than the gap without."], "structure": {"cell": {"a": 6.782, "b": 13.076, "c": 6.478, "beta": 101.18}, "sites": [["Bi", "4g", 0, 0.1644, 0], ["I", "4i", 0.229, 0, 0.2879], ["Cl", "8j", 0.2154, 0.3156, 0.2414]], "relaxed_in": "r²SCAN+rVV10", "starting_structure": "a calculated one, made by putting other elements into a structure from the Materials Project or the Crystallography Open Database and relaxing it with the learned potential PET-OMat"}, "values": {"mean_charges_e": {"Bi": 1.56, "I": -0.36, "Cl": -0.6}, "mean_basin_volumes_Å3": {"Bi": 21.8, "I": 49.7, "Cl": 33.7}}, "ground_state": {"method": "r²SCAN+rVV10", "program": "our DFT code", "energy_above_hull_meV_per_atom": 24, "magnetic_order": "none"}, "run_times": {"this_property": ["Our DFT code, r²SCAN+rVV10 single point with Bader charges (8 atoms, 135 k-points): 38 s on 4 vCPUs (Intel Xeon)."]}}